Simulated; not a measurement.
{"formula": "TaNb3Te8", "space_group": "P-6m2", "property": "magnetic ground state among collinear orders", "method": {"name": "r²SCAN+rVV10", "program": "dft", "known_error": "On metals with no moment on V to Ni or in an f shell in our tests, it told rightly whether a magnet has a net moment or is an antiferromagnet in 4 of 7, gave moments to 7 of 18 that have no magnetic order, and made weak magnets' moments several times too large. Its competing phases and elements may have used any of our builds. Put on one zero, their energies agreed within 0.13 meV per atom in nine of ten, but about one magnetic run in fifty ended in another state."}, "notes": ["The moments are spins alone, and a site's is that within a sphere whose radius is about 0.4 of its atom's shortest bond.", "A label such as Nb1 counts that element's sites, in the structure's order.", "r²SCAN+rVV10 can give a metal moments that are too large, or that the real one lacks, and can choose the wrong order."], "caution": "Some of these results are doubtful; see the notes after them.", "structure": {"cell": {"a": 3.703, "c": 27.785}, "sites": [["Ta", "1a", 0, 0, 0], ["Nb", "1d", "1/3", "2/3", 0.5], ["Nb", "2h", "1/3", "2/3", 0.2514], ["Te", "2g", 0, 0, 0.4345], ["Te", "2h", "1/3", "2/3", 0.0652], ["Te", "2i", "2/3", "1/3", 0.1855], ["Te", "2i", "2/3", "1/3", 0.3165]], "relaxed_in": "r²SCAN+rVV10", "starting_structure": "a calculated one, made by putting other elements into a structure from the Materials Project or the Crystallography Open Database and relaxing it with the learned potential PET-OMat"}, "values": {"magnetic_order": "ferrimagnetic", "kind_of_order_is_decided_in_this_method": false, "net_moment_μB_per_formula_unit": 0.12, "magnetisation_T": 0.004, "site_moments_μB": {"Ta": -0.44, "Nb1": -0.59, "Nb2": 0.59}, "spin_polarisation_at_fermi_level_percent": -5, "list_of_orders": [{"order": "the ground state's order (spins opposed in all of the Nb1–Nb2 pairs at 6.91 Å and all of the Nb2–Ta pairs at 7.29 Å)", "energy_meV_per_magnetic_atom": -1.0}, {"order": "spins opposed in all of the Nb1–Nb2 pairs at 6.91 Å and none of the Nb2–Ta pairs at 7.29 Å", "energy_meV_per_magnetic_atom": -0.9}, {"order": "spins opposed in half of the Nb1–Nb2 pairs at 6.91 Å and half of the Nb2–Ta pairs at 7.29 Å", "energy_meV_per_magnetic_atom": -0.5}, {"order": "parallel spins", "energy_meV_per_magnetic_atom": 0}, {"order": "Nb opposed to Ta (spins opposed in none of the Nb1–Nb2 pairs at 6.91 Å and all of the Nb2–Ta pairs at 7.29 Å)", "energy_meV_per_magnetic_atom": 0.5}]}, "ground_state": {"method": "r²SCAN+rVV10", "program": "dft", "energy_above_hull_meV_per_atom": 11}, "notes_on_the_results": {"notes": ["By their coarse meshes of k-points, the list's energies can be several meV off.", "The polarisation is averaged over about 0.1 eV, and is negative since it favours the minority spin.", "The magnetic order is undecided, since the lowest states are too close to rank with confidence. One of them has a net moment of 1.6 μB per formula unit, and the values are for another. Spins are parallel out to 6.41 Å, and opposed in all of the Nb1–Nb2 pairs at 6.91 Å and in all of the Nb2–Ta pairs at 7.30 Å.", "This is the lowest state found from 11 collinear starts. The list's distances and energies, per Ta or Nb atom, are from rougher runs with fewer k-points, on the structure relaxed from parallel spins. With the two compared states relaxed and with the full k-points, this state lies 0.2 meV per Ta or Nb atom below parallel spins. The list leaves out further states, from 0.0 up.", "Its bands and formation energy have no values with spin–orbit coupling, since the run with it ended with other moments than the run without, which may or may not be the coupling's doing.", "The sizes of their spin moments in μB with the coupling, and in brackets without it, are: Ta 0.40 (0.41), Nb 0.52 (0.56), net 1.41 (0.15) per formula unit."]}}